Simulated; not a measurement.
{"formula": "Sr8Au2Zn", "space_group": "C2/m", "property": "plasma frequency and Fermi velocity", "method": {"name": "r²SCAN", "program": "The DFT code and BoltzTraP2 26.3.1", "known_error": "In our tests on 28 metals, its plasma frequencies missed the measured ones by 13% in the median and were mostly too high, most of all in the magnets Fe and FeSn, at 1.7 and 2.6 times the measured."}, "notes": ["BoltzTraP2 interpolated the bands from 2871 irreducible k-points. The sums over the Fermi surface are at 300 K, without spin–orbit coupling. The plasma frequency is Drude's, unscreened. All electrons are taken to have one mean free path λ, which isn't calculated. Correlations that make electrons heavier are left out.", "These are the figures of the magnetic order that is given, and can change much with that order."], "caution": "The crystal's structure or ground state is in some doubt; see the notes after the results.", "structure": {"cell": {"a": 21.166, "b": 5.309, "c": 7.912, "beta": 104.88}, "sites": [["Sr", "4i", 0.0917, 0, 0.4414], ["Sr", "4i", 0.1731, 0, 0.9691], ["Sr", "4i", 0.2874, 0, 0.666], ["Sr", "4i", 0.4568, 0, 0.1973], ["Au", "4i", 0.3093, 0, 0.2797], ["Zn", "2a", 0, 0, 0]], "relaxed_in": "r²SCAN", "starting_structure": "a calculated one from the Alexandria database"}, "values": {"plasma_frequency_eV": 2.1, "rms_fermi_velocity_1e5_m_per_s": 2.62, "resistivity_times_mean_free_path_1e-16_ohm_m2": 31.8, "lowest_plasma_frequency_eV": 1.7, "highest_plasma_frequency_eV": 2.4, "resistivity_times_mean_free_path_along_best_axis_1e-16_ohm_m2": 24.4, "resistivity_times_mean_free_path_along_worst_axis_1e-16_ohm_m2": 46.8, "spin_polarisation_of_current_percent": -10}, "ground_state": {"method": "r²SCAN", "program": "dft", "energy_above_hull_meV_per_atom": 85, "magnetic_order": "ferromagnetic", "kind_of_order_is_decided_in_this_method": false}, "notes_on_the_results": {"notes": ["The plasma frequency is 2.40 eV along b, 2.13 at 22° from [10−1] and 1.70 at 28° from [101], with a root mean square of 2.10.", "The resistivity times λ is 24.4 × 10⁻¹⁶ Ω m² along b, 31.3 at 25° from [10−1] and 46.8 at 25° from [101], with a harmonic mean of 31.8.", "The mean plasma frequency is 1.40 eV for the majority spin and 1.56 eV for the minority spin, which add in squares. In these sums the two spins have 0.53 and 0.42 states per eV and atom, with root-mean-square velocities of 2.35 and 2.94 × 10⁵ m/s. With one relaxation time, the current's spin polarisation is 10%, in favour of the minority spin.", "The remaining notes are on the crystal's structure and ground state.", "The magnetic order is undecided, since no order with opposed spins was tried. DFT often gives a metal weak moments that the real one lacks, so this one's may not be real."]}, "run_times": {"this_property": ["r²SCAN single point with band energies, 13 runs (11 atoms, 225 k-points, spin-polarised): from 67 s to 3.4 min (both of those: bands at 320 k-points) on 16 vCPUs, summing to 25 min.", "BoltzTraP2, band interpolation and Boltzmann transport, 5 runs (11 atoms): from 4 s (15 bands, 58 irreducible k-points) to 72 s (17 bands, 2,871 irreducible k-points) on 4 vCPUs (Intel Xeon), summing to 98 s.", "Together these used 6.8 vCPU-hours."]}}